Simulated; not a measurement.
{"formula": "Y2Ge2O7", "space_group": "P-1", "property": "effective masses", "method": {"name": "r²SCAN without spin–orbit coupling or phonons, as the bare bands' conductivity masses, averaged over each edge's carriers at 300 K", "program": "The DFT code and BoltzTraP2 26.3.1", "known_error": "We have no test on bands as narrow as its holes', whose masses depend strongly on the functional, and whose real carriers often hop as small polarons, while in our tests the electrons' masses of 12 semiconductors were 8% off HSE06's."}, "notes": ["A carrier's mass is the harmonic mean over directions.", "The distance to the next band is the least at one k-point, among the states within 0.1 eV of the edge.", "A density-of-states mass gives the effective density of states at 300 K, and can lie under the conductivity mass where a band isn't parabolic.", "Values are capped at 50 mₑ. A heavier mass is only rough, and the interpolation's noise can make it far too light.", "Coordinates of k are in the reciprocal axes of the conventional cell.", "The remaining notes are on the crystal's structure and ground state.", "The gap in r²SCAN is typically 20 to 30% too narrow, by our tests."], "values": {"electron_mass_mₑ": 0.5, "electron_masses_by_direction_mₑ": {"at 15° from a": 0.46, "at 9° from the normal to the ab plane": 0.5, "at 13° from the normal to the ac plane": 0.54}, "electron_density_of_states_mass_mₑ": 0.48, "effective_density_of_conduction_states_at_300_K_per_cm3": 8.4e+18, "conduction_bottom_at": "Γ", "distance_to_the_next_conduction_band_eV": 1.16, "hole_mass_mₑ": 11, "hole_masses_by_direction_mₑ": {"along a": 3.8, "at 4° from b": "over 50", "at 3° from the normal to the ab plane": "over 50"}, "hole_density_of_states_mass_mₑ": 9.1, "effective_density_of_valence_states_at_300_K_per_cm3": 6.8e+20, "valence_top_at": "zone-boundary point k = (0.5, −0.5, 0.5)", "distance_to_the_next_valence_band_eV": 0.05}, "structure": {"cell": {"a": 6.802, "b": 6.848, "c": 12.171, "alpha": 94.57, "beta": 90.49, "gamma": 92.72}, "sites": [["Y", "2i", 0.0434, 0.1449, 0.3592], ["Y", "2i", 0.1892, 0.6722, 0.8841], ["Y", "2i", 0.261, 0.3438, 0.6303], ["Y", "2i", 0.3157, 0.0396, 0.1128], ["Ge", "2i", 0.1572, 0.1569, 0.8857], ["Ge", "2i", 0.2513, 0.6418, 0.4084], ["Ge", "2i", 0.306, 0.514, 0.1657], ["Ge", "2i", 0.4222, 0.8426, 0.6303], ["O", "2i", 0.0112, 0.0013, 0.1911], ["O", "2i", 0.0627, 0.8042, 0.4161], ["O", "2i", 0.0862, 0.2246, 0.0197], ["O", "2i", 0.0962, 0.4076, 0.225], ["O", "2i", 0.1798, 0.417, 0.456], ["O", "2i", 0.2287, 0.3564, 0.8156], ["O", "2i", 0.2511, 0.6771, 0.6871], ["O", "2i", 0.2587, 0.0257, 0.6164], ["O", "2i", 0.2703, 0.6974, 0.0775], ["O", "2i", 0.3437, 0.9928, 0.9145], ["O", "2i", 0.3582, 0.0888, 0.3039], ["O", "2i", 0.4118, 0.6325, 0.2941], ["O", "2i", 0.4595, 0.7294, 0.4956], ["O", "2i", 0.4694, 0.3389, 0.1204]], "relaxed_in": "r²SCAN", "starting_structure": "a calculated one from the Alexandria database"}, "ground_state": {"method": "r²SCAN", "program": "dft", "energy_above_hull_meV_per_atom": 30, "magnetic_order": "none"}, "notes_on_the_results": {"notes": ["Holes, whose edge lies at the zone-boundary point k = (0.5, −0.5, 0.5): 3.84 mₑ along a, 70 at 4° from b and 150 at 3° from the normal to the ab plane, with a harmonic mean of 10.7. Their density-of-states mass, with all bands and valleys, is 9.05 mₑ. At the edge's own wavevector, the next band lies 0.11 eV lower. Among the states within 0.1 eV of the edge, that vertical distance falls to about 0.05 eV.", "The remaining notes are on the crystal's structure and ground state.", "The crystal lies 30 meV per atom above another structure of this formula, one from the Materials Project in space group Fd-3m.", "Another structure of this formula, a measured one (COD 2016209) in space group P4_32_12, lies 22 meV per atom below the crystal."]}, "run_times": {"this_property": ["r²SCAN single point with band energies, 5 runs (44 atoms, 18 k-points): from 19 s (bands at 50 k-points) to 96 s (bands at 320 k-points) on 16 vCPUs (AMD EPYC), summing to 6.0 min.", "BoltzTraP2, band interpolation and Boltzmann transport (44 atoms, 8 bands, 538 irreducible k-points): 6 s on 4 vCPUs (AMD EPYC).", "Together these used 96 vCPU-minutes."]}}